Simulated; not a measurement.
{"formula": "MgS", "space_group": "Fm-3m", "property": "point defect", "of": {"defect": "interstitial H"}, "method": {"name": "r²SCAN supercell at one k-point, searched from several starting structures in PBEsol, corrected for its size, and set against HSE06's band edges", "program": "VASP 6.6.1, with our DFT code for the band edges and the permittivity, and pydefect 0.10.1 for the correction", "known_error": "This sort of defect wasn't checked systematically, but donors' levels deeper than 0.1 eV were 0.4 eV from measured ones on average, and anion vacancies' 0.6 eV; formation energies were 0.5 eV off for Schottky and Frenkel pairs, nearly all in halides, and a like calculation of neutral oxygen vacancies was 0.8 eV off."}, "notes": ["Charges from +1 to −1 were calculated, in a supercell of 54 atoms whose images lie 11.0 Å apart. There, at one mean-value k-point, away from Γ, VASP relaxed nine defect structures with PBEsol, and then, with r²SCAN, the best at each charge that the defect held. A relaxation stops, often at its first step in the second functional, once it is predicted to gain under 4 meV more in the first or 8 meV in the second, and that gain is counted. One that runs out of steps may have up to 50 meV left. The size correction (after Kumagai and Oba) uses a static permittivity of 14.5.", "Aligned by the mean electrostatic potential, HSE06's valence-band top lies 0.43 eV below r²SCAN's, and its conduction-band bottom 0.06 eV below r²SCAN's, whose gap is 3.43 eV with the supercell's settings. Unless it is said below, a deep level stays put while those edges move, so its depth changes by that edge's shift.", "H₂ is taken as no richer than at 1000 K and 1 bar, and all else is at 0 K. Steam and hydrogen's other gaseous compounds are counted only as solids at 0 K, so in a crystal that hydrogen reduces easily the true formation energy is higher.", "The remaining notes are on the crystal's structure and ground state.", "The gap in r²SCAN is typically 20 to 30% too narrow, by our tests."], "caution": "Some of these results are doubtful; see the notes after them.", "structure": {"cell": {"a": 5.204}, "sites": [["Mg", "4a", 0, 0, 0], ["S", "4b", 0.5, 0.5, 0.5]], "relaxed_in": "r²SCAN", "starting_structure": "a measured one from the Crystallography Open Database"}, "values": {"host_band_gap_eV": 3.81, "stable_charges": null, "transition_levels": [{"charges": "+1/0", "above_valence_band_eV": null, "below_conduction_band_eV": null}, {"charges": "0/-1", "above_valence_band_eV": null, "below_conduction_band_eV": null}], "formation_energy_with_fermi_level_at_valence_band_top_eV": {"+1": 0.25, "0": null, "-1": 6.07}, "formation_energy_with_fermi_level_in_mid_gap_eV": null, "growth_for_these_energies": {"favours_the_defect": "most", "chemical_potentials_from_elements_at_0_K_eV": {"H": -0.71}, "in_equilibrium_with": ["H₂ gas at 1000 K and 1 bar"]}, "unpaired_electrons": {"+1": 0, "0": 1, "-1": 0}}, "ground_state": {"method": "r²SCAN", "program": "our DFT code", "energy_above_hull_meV_per_atom": 0, "magnetic_order": "none"}, "notes_on_the_results": {"notes": ["The charges' crossing (+1/−1) lies 2.91 eV above the valence-band top.", "At a charge of +1, it has 1 S at 1.42 Å. At a charge of −1, it has 4 Mg at 1.91 to 2.11 Å. At a charge of 0 the defect has the localised electron. 30% of its orbital is on one S, with 39% in all on two more S and 24% on one H nearby. The first S's bond to H, of 1.42 Å, lengthens by 0.66 Å, and its 6 bonds to Mg, of 2.68 to 2.85 Å, change by between −0.25 and +0.07 Å. The S moves 0.30 Å relative to those neighbours. A bond breaks between one H and one S, which part from 1.42 to 2.08 Å.", "The following capture's numbers are only for information, and aren't settled, since the energy of one of its two charges isn't. At a charge of 0 the defect can capture a hole from the valence-band top, which frees 2.57 eV. The atoms then move, by 3.3 amu^½ Å in mass-weighted distance, and give 1.98 eV to phonons, so the emission peaks at 0.59 eV. Of that relaxation, 0.26 eV is the correction for the cell's size, mostly for the ions' polarisation beyond it. The motion and its forces are only those within the cell. By the forces that set off that motion, the phonons' mean energy is 32 meV, and so the Huang–Rhys factor is 62. That makes the band 0.59 eV wide at half its height in the cold, and 0.80 eV at 300 K. The two states' parabolas cross 0.04 eV up, which is the classical barrier to capture without light. Any error in HSE06's gap passes into these energies.", "At a charge of 0 the electron is loosely trapped. In our tests such ones came out up to 1.1 eV deeper than in HSE06, so that charge's energy and levels aren't settled. That charge may be the lowest in mid-gap, so the energy there isn't settled.", "These numbers aren't settled, and are only for information. The charges that came out stable are +1, 0 and −1. With the Fermi level at the valence-band top, the formation energy came out at 2.83 eV at a charge of 0. A localised carrier's energy is from an orbital of the distorted cell without it, and moves with its band edge from r²SCAN to HSE06. Counted from the valence-band top, the runs put the level (+1/0) at 2.57 eV and the level (0/−1) at 3.24 eV. In mid-gap the formation energy came out at 2.16 eV.", "Only the nearest neighbours are listed, so longer bonds may be left out. HSE06 often makes so wide a gap too narrow, by a few tenths of an eV or, in the widest, by over 2 eV, so levels may lie further from one edge or both than is given, and one just inside the true gap may be missed. The edges' error also passes into the formation energies of charged states, and of those with a shallow or localised carrier.", "The remaining notes are on the crystal's structure and ground state.", "Learned potentials relaxed some other structures of this formula and put them higher, and DFT didn't calculate them, so one may still be lower."]}, "run_times": {"this_property": ["Our DFT code, r²SCAN single point (2 atoms, 6×6×6 k-mesh): 3 s on 4 vCPUs (Intel Xeon).", "Our DFT code, HSE06 single point with band energies (2 atoms, 5×5×5 k-mesh, bands at 3 k-points): 2 s on 16 vCPUs (AMD EPYC 9R45).", "Our DFT code, r²SCAN single point with band energies (2 atoms, 8×8×8 k-mesh, bands at 4 k-points): 6 s on 4 vCPUs (Intel Xeon).", "Our DFT code, r²SCAN DFPT Γ-point phonons, permittivity and Born charges with their ground state (2 atoms, 6×6×6 k-mesh, 6×6×6 k-mesh for the density and further k-points of its own for the field's response): 13 s on 4 vCPUs (Intel Xeon).", "pydefect, finite-size charge corrections, 13 runs: 1 to 3 s each on 4 vCPUs (AMD EPYC), summing to 25 s.", "Its runs, timed or not, include those on the perfect crystal, and any on an element, but not those behind its hull of competing phases."]}}